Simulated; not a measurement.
{"subject": "Segregation of Si in place of Co to the coincidence interface of Si-terminated CoSi2(111) with bcc Ta(110)", "series": ["Guests in place of Co at the coincidence interface of Si-terminated CoSi2(111) with bcc Ta(110), in which the guest changes", "Si in place of Co at the interfaces of CoSi2 (fluorite), in which the other material or the faces that meet changes"], "method": "Plane-wave PAW r²SCAN, at a cutoff of 510 eV, with no spin–orbit coupling, zero-point energy or entropy. The periodic cell has 184 sites and one guest for every 1.22 nm² of the interface, 9.9 Å from its images. Its size is fixed, and its second interface, whose atoms are held, is 12.5 Å away across the CoSi2. The learned potential PET-MAD proposed forms at the interface from 40 starts. r²SCAN relaxed 5 of those forms, mostly the likeliest to be lowest. The perfect crystal, in a cell of 96 sites, was searched likewise. A guest beside a vacancy wasn't tried, and a large one may lie lower there. Nor was it tried on the sites of the Ta or inside that, where it may lie lower. Relaxations ran to 0.015 eV/Å, looser than the program's default, on 4 k-points with a Gaussian smearing of 0.25 eV. Each energy is a single point on 23 k-points, at a smearing of 0.15 eV, with a search for lower electronic states, extrapolated to no smearing. In those the program solves a few k-points and interpolates to the rest, which isn't its default, and the search's trials take a coarser mesh. The other cells' meshes are about as dense. The other methods are such single points on r²SCAN's lowest structures, scaled to their own volume of CoSi2: PBEsol (390 eV, lengths × 0.9993) and RPBE (390 eV, lengths × 1.0144). Neighbours are an element's atoms up to 1.25 times as far as its nearest. A Bader charge is left out where the program warned that the basins are ill-defined. A segregation energy is a form's energy less that of the guest's lowest form in the perfect crystal, so a negative one means that the interface binds it. Whether the guest would dissolve or precipitate isn't tested.", "known_errors": "In our tests on 6 cases at interfaces, twice the area moved the lowest segregation energy by 0.04 eV on average (8% of the mean size, and at most 0.11 eV), and the change in the work of separation by 0.07 eV on average (8% of the mean size, and at most 0.18 eV). Harder searches on other potentials found a form over 0.05 eV lower, in the bulk or at the interface, in none of 20 random cases, and on the faces in 4 of 20. None of those tests had a compound wire or SiO2. ", "lab_check": "Too few measurements could be compared to pass or fail our segregation energies at interfaces. Against the only one, a loosely measured enthalpy at Al's interface with Al₂O₃, r²SCAN bound the guest too weakly, by 57% of the measured size.", "clean_interface": {"method": "r²SCAN", "surface_cells_of_wire_and_partner": [5, 8], "angle_between_their_shortest_lattice_vectors_deg": 24.7, "wire_strain_percent": 0, "partner_principal_strains_percent": [0.5, -1.5], "wire_thickness_A": 12.5, "partner_thickness_A": 9.2, "wire_atoms_in_a_full_layer": 30, "wire_atoms_added_at_the_interface": 0, "wires_outer_layers": [{"atoms": 30, "spacing_from_the_partners_first_layer_A": 2.74}], "pairs_across_the_interface": {"Co-Ta": {"shortest_A": 2.75, "within_3.55_A": {"pairs_per_nm2": 21.3, "mean_A": 3.1}}, "Si-Ta": {"shortest_A": 2.46, "within_3.37_A": {"pairs_per_nm2": 26.2, "mean_A": 2.78}}}, "a_layer_of_the_wire": "It has 3 planes, over which its values are means. The outermost plane is 2.08 Å from the partner's first layer.", "work_of_separation_J_m2": 3.91, "work_of_parting_one_layer_within_the_wire_J_m2": 3.05, "found_by": "learned potentials' searches over translations and the number of the wire's formula units, with the lowest forms relaxed in r²SCAN. The orientation and termination were chosen, and the interface was kept sharp."}, "in_the_perfect_crystal": [{"form": "in place of Co", "r²SCAN": {"site_without_the_guest": {"neighbours": "8 Si at a mean 2.30 Å", "Voronoi_volume_A3": 10.6}, "guest_to_neighbours_A": {"Si": [2.45, 2.45, 2.45, 2.45, 2.45, 2.45, 2.45, 2.45]}, "guest_Voronoi_volume_A3": 12.7, "largest_move_of_the_host_A": 0.15, "guest_Bader_charge_e": -0.8}}], "at_the_interface": [{"form": "in place of Co, 1.4 Å from the plane (the roomiest site)", "such_places_per_nm2": 1.63, "r²SCAN": {"site_without_the_guest": {"neighbours": "7 Si at a mean 2.37 Å and 3 Ta at a mean 3.05 Å", "Voronoi_volume_A3": 12.4}, "guest_off_that_site_A": 0.5, "guest_to_neighbours_A": {"Si": [2.46, 2.48, 2.55, 2.55, 2.56, 2.97], "Ta": [2.64, 2.72, 2.92]}, "guest_Voronoi_volume_A3": 14.6, "largest_move_of_the_host_A": 0.44, "guest_Bader_charge_e": -0.49, "segregation_energy_eV": -0.04}}, {"form": "in place of Co, 1.4 Å from the plane", "such_places_per_nm2": 1.63, "r²SCAN": {"site_without_the_guest": {"neighbours": "7 Si at a mean 2.37 Å and 3 Ta at a mean 3.01 Å", "Voronoi_volume_A3": 12.2}, "guest_off_that_site_A": 0.34, "guest_to_neighbours_A": {"Si": [2.42, 2.49, 2.56, 2.57, 2.57, 2.67, 3.02], "Ta": [2.66, 2.83, 2.85]}, "guest_Voronoi_volume_A3": 14.3, "largest_move_of_the_host_A": 0.28, "guest_Bader_charge_e": -0.54, "segregation_energy_eV": 0.1}}, {"form": "in place of Co, 1.5 Å from the plane", "such_places_per_nm2": 1.63, "r²SCAN": {"site_without_the_guest": {"neighbours": "7 Si at a mean 2.31 Å and 2 Ta at a mean 2.98 Å", "Voronoi_volume_A3": 11.7}, "guest_off_that_site_A": 0.49, "guest_to_neighbours_A": {"Si": [2.37, 2.37, 2.41, 2.47, 2.48, 2.92], "Ta": [2.58, 2.75]}, "guest_Voronoi_volume_A3": 13.8, "largest_move_of_the_host_A": 0.45, "guest_Bader_charge_e": -0.52, "segregation_energy_eV": 0.27}}, {"form": "in place of Co, 1.6 Å from the plane", "such_places_per_nm2": 1.63, "r²SCAN": {"site_without_the_guest": {"neighbours": "7 Si at a mean 2.31 Å and 3 Ta at a mean 3.20 Å", "Voronoi_volume_A3": 11.7}, "guest_off_that_site_A": 0.56, "guest_to_neighbours_A": {"Si": [2.36, 2.36, 2.42, 2.46, 2.49], "Ta": [2.59, 2.75]}, "guest_Voronoi_volume_A3": 14.0, "largest_move_of_the_host_A": 0.49, "guest_Bader_charge_e": -0.48, "segregation_energy_eV": 0.27}}, {"form": "in place of Co, 2.2 Å from the plane (the tightest site)", "such_places_per_nm2": 1.63, "r²SCAN": {"site_without_the_guest": {"neighbours": "7 Si at a mean 2.23 Å", "Voronoi_volume_A3": 10.7}, "guest_to_neighbours_A": {"Si": [2.24, 2.24, 2.27, 2.36, 2.42, 2.42, 2.53], "Ta": [2.86]}, "guest_Voronoi_volume_A3": 12.0, "largest_move_of_the_host_A": 0.3, "segregation_energy_eV": 0.92}}], "lowest_form": {"segregation_energy_eV": {"r²SCAN": -0.04, "PBEsol": -0.29, "RPBE": -0.15}, "agreement": "In PBEsol and RPBE the interface binds the guest. In r²SCAN the value is within 0.05 eV of zero. They span 0.25 eV, or 86% of the largest."}, "cohesion": {"method": "The cell is parted between its two materials by 13 Å of vacuum, with a dipole correction, and relaxed. The change in the work of separation is the guest's energy on the faces less that in its lowest form at the interface (Rice and Wang's measure), so a positive one strengthens it and a negative one embrittles it. This is ideal brittle parting, with no plasticity, and it matters only as far as the guest gathers there. r²SCAN relaxed 2 of the potential's forms on the faces. The two materials stay joined at the cell's second interface.", "lab_check": "This sort missed its lab check, of the sign of a guest's effect on adhesion. With the guest in the lowest form that counted on either face, r²SCAN (in some cases r²SCAN+rVV10) had the right sign in 12 of 13 cases where it lowers a measured adhesion, and in 6 of 11 where it raises one (3 of 11 before we found values on oxides' faces unsound, and stopped counting them). With the guest kept on the wire's face those were 9 of 13 and 9 of 11. Most of the measurements are loose, and a bare face can be far more reactive than a real one.", "with_the_guest_on_the_face_of_the_wire": {"form": "in place of Co, 0.2 Å beneath the outermost plane of the face of CoSi2", "r²SCAN": {"site_without_the_guest": {"neighbours": "7 Si at a mean 2.28 Å"}, "guest_off_that_site_A": 0.47, "guest_to_neighbours_A": {"Si": [2.39, 2.4, 2.4, 2.53, 2.54, 2.55, 2.75]}, "largest_move_of_the_host_A": 0.27, "guest_Bader_charge_e": -0.42, "change_in_work_function_eV": -0.15, "segregation_energy_eV": -1.5}, "change_in_work_of_separation_eV_per_guest": {"r²SCAN": -1.47, "PBEsol": -1.19, "RPBE": -1.19}, "at_this_coverage": {"r²SCAN": {"J_m2": -0.19, "percent_of_the_clean_work": -4.9}}, "agreement": "The methods agree on the sign. In r²SCAN, PBEsol and RPBE it lowers the work of separation of the interface. They span 0.28 eV, or 19% of the largest."}, "with_the_guest_on_the_face_of_the_other_material": {"form": "1.6 Å beyond the outermost plane of the face of Ta, with one Co site left empty on the other face", "r²SCAN": {"site_without_the_guest": {"neighbours": "7 Si at a mean 2.28 Å"}, "guest_to_neighbours_A": {"Ta": [2.46, 2.46, 2.77, 2.77]}, "largest_move_of_the_host_A": 0.24, "guest_Bader_charge_e": -0.84, "change_in_work_function_eV": 0.0, "segregation_energy_eV": -1.07}, "change_in_work_of_separation_eV_per_guest": {"r²SCAN": -1.03, "PBEsol": -0.51, "RPBE": -0.75}, "at_this_coverage": {"r²SCAN": {"J_m2": -0.13, "percent_of_the_clean_work": -3.4}}, "agreement": "The methods agree on the sign. In r²SCAN, PBEsol and RPBE it lowers the work of this parting, which isn't the easiest. They span 0.52 eV, or 50% of the largest."}, "notes_on_the_results": {"doubts": ["The clean CoSi2 parts more easily within itself, so this isn't where the joint would break, and its own atoms may also gain by staying on the other face."]}}, "structure": {"about": "The lowest form at the interface, relaxed in r²SCAN, in Å, from the guest outwards. The interface is normal to z.", "cell": [[-7.517, 6.51, 0.0], [-11.276, -6.51, 0.0], [-0.964, 0.366, 21.66]], "atoms": "Si 0.00 0.00 0.00; Si -2.31 -0.85 0.04; Si 0.31 -2.01 -1.43; Si -1.64 1.27 -1.47; Si 2.34 -1.00 0.13; Si 0.38 2.53 0.12; Ta 1.60 0.60 2.01; Ta -1.17 -1.13 2.18; Ta -1.03 1.77 2.08; Si 2.16 1.23 -1.63; Si 0.40 0.14 -3.10; Co -1.68 -2.94 -0.58; Ta 1.36 -2.35 2.11; Co 2.16 -3.09 -0.49; Co -1.69 3.42 -0.37; Co -3.71 0.21 -1.17; Co 3.94 0.30 -0.59; Si 0.16 -4.00 0.05; Co 1.94 3.41 -1.14; Si -3.53 2.09 -0.10; Co -1.43 1.23 -3.73; Co 0.37 -2.02 -3.66; Ta -3.73 0.22 2.03; Ta 1.99 3.44 1.99; Si -3.60 -2.08 -1.59; Ta 0.24 -0.26 4.44; Si 3.69 2.55 -0.12; Si -1.57 -3.09 -2.94; Co 2.26 1.18 -3.89; Si -3.30 0.07 -3.29; Ta -1.47 -3.92 2.08; Si -1.57 3.38 -2.88; Si 4.05 -2.01 -1.40; Ta 4.23 -0.66 2.13; Si 0.05 4.59 -1.36; Si 2.23 -3.12 -2.88; Si -1.49 -1.00 -4.58; Ta -0.65 4.57 2.04; Si 4.10 0.15 -2.96; Ta -2.37 0.96 4.43; Ta 0.47 2.58 4.40; Si 0.38 2.30 -4.62; Si 2.25 -1.00 -4.55; Ta -3.58 3.08 2.15; Ta -4.04 -2.63 2.01; Si 2.34 3.34 -3.28; Si -5.25 -0.82 0.05; Si -3.45 -4.17 0.02; Ta 4.51 2.12 2.15; Ta -0.02 -3.13 4.45; Ta 2.81 -1.50 4.45; Ta -2.61 -1.91 4.43; Ta 3.04 1.34 4.41; Co -3.42 -2.09 -3.84; Si -1.62 -5.24 -1.38; Co 0.36 4.41 -3.56; Si 2.12 5.32 -0.09; Si 5.80 -0.75 0.05; Co 4.11 -2.05 -3.65; Si -5.62 1.32 -1.34; Si -3.41 2.31 -4.46; Si 0.37 -4.20 -4.41; Si 5.90 1.29 -1.40; Ta -2.10 3.80 4.45; Si 4.03 4.55 -1.50; Co -5.46 -3.09 -0.44; Si -1.49 1.18 -6.04; Si 0.38 -2.01 -6.00; Co -5.26 1.16 -3.56; Co -1.54 -5.28 -3.65; Si 4.18 2.29 -4.58; Si 2.25 1.21 -6.15; Ta -6.33 1.30 2.05; Ta -5.18 -0.67 4.39; Si -5.33 -3.13 -2.96; Ta 3.28 4.21 4.41; Ta -1.18 -1.09 6.74; Ta 1.65 0.54 6.73; Ta -4.96 2.17 4.43; Ta -0.93 1.76 6.74; Ta 0.69 5.42 4.44; Si -5.28 -0.96 -4.60; Si -3.41 -4.25 -4.53; Ta -2.83 -4.76 4.44; Co -1.49 -0.97 -6.87; Ta -6.66 -1.53 2.01; Co 6.00 1.22 -3.67; Ta 5.64 0.13 4.45; Co 4.17 4.51 -3.77; Ta 1.39 -2.33 6.75; Co 2.25 -0.97 -6.86; Si -3.40 -2.05 -6.12; Co 0.35 2.35 -6.95; Co -7.36 0.19 -0.37; Ta 7.02 0.92 2.07; Si 0.36 4.48 -5.92; Si 2.21 5.58 -4.46; Si 4.09 -2.02 -5.96; Si 6.00 -0.96 -4.41; Si 0.39 0.11 -7.65; Ta -3.79 0.13 6.72; Ta 1.86 3.38 6.72; Si -7.22 0.14 -2.89; Ta -5.40 -3.51 4.42; Co 7.81 0.16 -0.47; Co 0.39 -4.17 -6.69; Co -3.45 2.25 -6.74; Ta -1.41 -3.94 6.76; Ta 4.23 -0.68 6.76; Si -5.28 1.22 -5.91; Si -1.55 -5.27 -5.96; Si -1.62 3.42 -7.24; Ta -3.53 2.97 6.76; Ta -0.71 4.60 6.79; Ta -4.00 -2.72 6.73; Si -3.33 0.12 -7.64; Co 4.15 2.29 -6.87; Si -1.47 -3.16 -7.59; Ta 4.46 2.17 6.73; Si 7.85 0.15 -2.87; Si 2.28 -3.14 -7.59; Si 4.14 4.45 -6.06; Si 6.02 1.24 -6.00; Si 2.30 3.38 -7.63; Si 4.17 0.09 -7.59; Co -3.39 -4.22 -6.86; Co -5.28 -0.90 -6.95; Ta -7.75 0.54 4.45; Co 2.19 5.51 -6.74; Co 6.03 -0.91 -6.70; Ta 0.25 -0.26 9.09; Si -1.43 -1.01 -9.14; Ta -2.33 0.86 8.99; Ta -6.35 1.34 6.78; Ta -9.20 -0.20 2.16; Si 0.66 2.20 -9.17; Si 2.32 -1.03 -9.12; Ta 0.41 2.63 9.12; Ta -6.57 -1.50 6.74; Ta 2.77 -1.45 9.01; Ta -2.55 -1.92 9.09; Ta 0.03 -3.21 9.14; Ta 3.09 1.34 9.09; Ta 7.03 0.93 6.74; Si -5.25 -3.14 -7.65; Si -3.34 2.23 -9.01; Si 0.51 -4.18 -8.98; Co -1.25 3.34 -9.37; Co 0.40 0.10 -10.04; Ta -2.23 3.73 9.18; Si -7.26 0.18 -7.24; Si 4.20 2.24 -9.14; Ta 3.31 4.12 8.99; Si -4.98 -1.05 -9.17; Ta -5.23 -0.63 9.12; Ta -2.86 -4.71 9.01; Co -1.38 -3.30 -9.96; Ta -4.87 2.19 9.15; Si -1.43 1.44 -10.41; Si -3.32 -4.29 -9.12; Co -3.22 0.06 -10.14; Ta 0.77 5.45 9.15; Si 0.39 -2.07 -10.53; Ta 5.67 0.05 9.14; Si 2.30 5.48 -9.01; Co 4.26 -0.04 -9.96; Co 2.41 -3.15 -10.09; Si 2.40 1.01 -10.56; Si 6.15 -0.93 -8.98; Co 2.42 3.32 -10.14; Si 7.91 0.13 -7.58; Ta -5.39 -3.51 9.09; Si -3.24 -2.24 -10.56; Ta -9.17 -0.29 6.76; Si 0.33 4.34 -10.55; Si 4.54 -2.28 -10.37; Co -6.89 0.08 -9.37; Co -5.23 -3.15 -10.04; Si -1.10 -5.54 -10.37; Si -5.31 1.09 -10.55; Ta -7.86 0.47 9.18; Si 4.21 4.70 -10.41; Si 6.03 1.19 -10.53; Co 8.04 0.11 -10.09"}, "run_times": ["relaxations with the learned potential PET-MAD, which propose the guest's sites, 3 runs (96 to 184 atoms): 59 to 301 s each on 16 vCPUs (AMD EPYC, Intel Xeon).", "r²SCAN relaxation, 2 runs (96 atoms): 70 to 86 s each on 8 vCPUs (AMD EPYC).", "r²SCAN single point, with a search for lower electronic states, in the DFT code, 2 runs (96 atoms): 462 to 477 s each on 8 vCPUs (AMD EPYC).", "PBEsol stresses of the perfect crystal, for its lattice, in the DFT code (3 atoms): 6 s on 16 vCPUs (AMD EPYC).", "PBEsol single point, with a search for lower electronic states, in the DFT code, 2 runs (96 atoms): 176 to 182 s each on 8 vCPUs (AMD EPYC).", "RPBE stresses of the perfect crystal, for its lattice, in the DFT code (3 atoms): 6 s on 16 vCPUs (AMD EPYC).", "RPBE single point, with a search for lower electronic states, in the DFT code, 2 runs (96 atoms): 163 to 236 s each on 8 vCPUs (AMD EPYC).", "r²SCAN relaxation, 7 runs (184 atoms): 515 to 858 s each on 16 vCPUs (AMD EPYC, Intel Xeon).", "r²SCAN single point, with a search for lower electronic states, in the DFT code (184 atoms): 2,304 s on 16 vCPUs (AMD EPYC).", "r²SCAN relaxation, 5 runs (184 atoms): 16 to 30 s each on one H200.", "r²SCAN single point, with a search for lower electronic states, in the DFT code, 8 runs (184 atoms): 61 to 130 s each on one H200.", "PBEsol single point, with a search for lower electronic states, in the DFT code, 5 runs (184 atoms): 32 to 48 s each on one H200.", "RPBE single point, with a search for lower electronic states, in the DFT code, 5 runs (184 atoms): 35 to 50 s each on one H200."]}